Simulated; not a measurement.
{"formula": "NiNpSn2O8", "space_group": "Cmmm", "property": "refractive index and optical absorption", "method": {"name": "r²SCAN+U by independent particles, moved to HSE06's gap, without excitons, local fields, phonons or spin–orbit coupling", "program": "dft", "known_error": "We have no test on magnets, and in our tests on 54 other crystals with direct gaps over 1.2 eV, it missed the refractive index measured below the gap by 3% on average."}, "notes": ["In a magnet one shift for all transitions is crude, and those within an ion's own shell, which colour many such crystals, are missing. With Np, spin–orbit coupling could lower the edge by anything from almost nothing to about 1.2 eV, and no value from this spectrum is corrected for that. If p, d or f levels of Np form a band edge, spin–orbit coupling mixes them, which can brighten a weak or forbidden transition, though not one that parity forbids. r²SCAN+U misplaces the f levels of Np, so the transitions from or to them are unreliable.", "Spin–orbit coupling, which is left out, splits a partly filled f shell, and may change the gap and this spectrum markedly.", "The onsets share the error of HSE06's gap. We have no test on such magnets, and in our tests on four magnetic dioxides of actinides HSE06 missed the measured gap by 0.3 eV on average.", "The remaining notes are on the crystal's structure and ground state.", "A partly filled 5f shell has several states in r²SCAN, and a calculation can end in one that is up to 0.1 eV per atom above the lowest, with another gap and another ranking of the magnetic orders.", "The ground state's moments on neptunium are the spins alone, without the orbital moments that spin–orbit coupling brings. The real moments on neptunium, and their order, may be quite different, or they may vanish.", "r²SCAN puts the filled 5f levels of neptunium too high and the empty ones too low, so the real gap may be much wider than r²SCAN's, as it was by 1.5 to 2 eV in our tests of three dioxides.", "With spin–orbit coupling a gap in r²SCAN+U is usually too narrow, so it needn't be nearer the real one than the gap without.", "r²SCAN+U can choose the wrong magnetic order, or give one to a crystal that really has none."], "values": {"refractive_index_at_long_wavelengths": 2.13, "electronic_permittivity": 4.54, "refractive_index_at_589_nm": 2.21, "refractive_index_at_589_nm_by_polarisation": {"along a": 2.16, "along b": 2.13, "along c": 2.32}, "birefringence_at_long_wavelengths": 0.177, "birefringence_at_589_nm": 0.194, "abbe_number": 19, "onset_of_direct_absorption_at_1_per_μm_eV": 3.44, "onset_above_band_gap_eV": 0.29, "onset_of_direct_absorption_at_10_per_μm_eV": 3.81, "direct_absorption_at_589_nm_per_μm": 0, "efficiency_of_an_ideal_solar_cell_0.5_μm_thick_by_direct_absorption_percent": 1.4}, "structure": {"cell": {"a": 6.885, "b": 6.899, "c": 6.265}, "sites": [["Ni", "2a", 0, 0, 0], ["Np", "2d", 0, 0, 0.5], ["Sn", "4l", 0, 0.5, 0.2402], ["O", "4i", 0, 0.303, 0], ["O", "4j", 0, 0.313, 0.5], ["O", "8o", 0.1942, 0, 0.2586]], "relaxed_in": "r²SCAN+U (U = 2.4 eV on Ni)", "starting_structure": "a calculated one from the Alexandria database"}, "ground_state": {"method": "r²SCAN+U", "program": "dft", "energy_above_hull_meV_per_atom": 47, "magnetic_order": "antiferromagnetic"}, "notes_on_the_results": {"notes": ["Every transition is moved up by 1.30 eV, which makes the least direct gap 3.15 eV, as in HSE06. That is also its band gap.", "The transition across r²SCAN+U's least direct gap is forbidden or nearly so: its Kane energy 2|p|²/m is under 0.01 eV. No transition at that point up to 3.0 eV higher has a mean Kane energy of 1 eV.", "The polarisations' onsets lie close together: their spread, from where one reaches 1 per μm to where all do, is 0.04 eV.", "Up to 10 eV, the mean ε₂, smoothed by 0.1 eV, has peaks of 3.4 at 5.0 eV and 4.4 at 6.9 eV.", "Sunlight (AM1.5G) offers 1.2 mA/cm² above the band gap of 3.15 eV, of which a film 500 nm thick on a mirror, with no reflection at its front, absorbs 0.6. With only the radiative loss of a perfect absorber with that gap, a film's efficiency would be 1.4%."]}, "run_times": {"this_property": ["HSE06 single point with band energies, 2 runs (24 atoms, 30 k-points, bands at 8 k-points, spin-polarised): 7.9 to 8.3 min each on 16 vCPUs (Intel Xeon).", "PBEsol+U single point, 2 runs (24 atoms, 12 k-points, spin-polarised): 8 s each on 4 vCPUs (AMD EPYC).", "PBEsol+U search for the lowest filling of the orbitals (24 atoms, 12 k-points, spin-polarised, light settings): 24 s on 4 vCPUs (AMD EPYC).", "r²SCAN+U single point with independent-particle optics, 2 runs (24 atoms, 128 k-points, spin-polarised): 51 s (1 k-point for the optics, 68 empty bands) and 17 min (101 empty bands, k·p interpolation between the k-points) on 16 vCPUs (Intel Xeon).", "Together these used 9.0 vCPU-hours."]}}